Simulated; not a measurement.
{"formula": "Zn3InGa3", "space_group": "P6_3/mmc", "property": "electric field gradients and quadrupole couplings", "method": {"name": "r²SCAN", "program": "dft", "known_error": "In our tests on 74 crystals, 83 quadrupole couplings of various elements lay typically 10% from the measured ones, and within 25% four times in five, though small ones can be far off."}, "notes": ["The gradients are for atoms at rest. Vzz is the tensor's principal value of largest size. A coupling is the size of eQVzz/h, for the isotope's tabulated quadrupole moment Q (Stone, IAEA, INDC(NDS)-0833, 2021).", "Spin–orbit coupling is left out, which can move the gradients at and beside In. In our tests it moved some heavy elements' by next to nothing, and Bi's in Bi₂Se₃ by over half."], "caution": "Some of these results are doubtful; see the notes after them.", "structure": {"cell": {"a": 7.88, "c": 4.736}, "sites": [["Zn", "6h", 0.5459, 0.0918, 0.25], ["In", "2c", "1/3", "2/3", 0.25], ["Ga", "6h", 0.8857, 0.7714, 0.25]], "relaxed_in": "r²SCAN", "starting_structure": "a calculated one from the Alexandria database"}, "values": {"sites": {"Zn": {"Vzz_1e21_V_per_m2": -1.34, "asymmetry": 0.37, "isotope": "67Zn", "quadrupole_coupling_size_MHz": 3.94, "highest_NQR_line_MHz": 1.15}, "In": {"Vzz_1e21_V_per_m2": -4.66, "asymmetry": 0.0, "isotope": "115In", "quadrupole_coupling_size_MHz": 87.0, "highest_NQR_line_MHz": 14.5}, "Ga": {"Vzz_1e21_V_per_m2": -4.68, "asymmetry": 0.72, "Vzz_axis": "at right angles to c", "isotope": "69Ga", "quadrupole_coupling_size_MHz": 19.4, "highest_NQR_line_MHz": 10.5}}}, "ground_state": {"method": "r²SCAN", "program": "dft", "energy_above_hull_meV_per_atom": 91, "magnetic_order": "none"}, "notes_on_the_results": {"notes": ["By Löwdin's projections, Ga's p orbital along the axis of Vzz holds 0.85 electrons, and the two across it 0.67 each on average. These counts move charge from anions to cations, so they compare only between sites with like neighbours, and to about 0.03 electron. In our tests an imbalance of under 0.2 electron followed the gradient poorly.", "At Zn and In, a coarser mesh of k-points may change the gradient by up to a quarter, or by 0.04 × 10²¹ V/m² where it is small."]}, "run_times": {"this_property": ["r²SCAN single point with electric field gradients (14 atoms, 896 k-points): 10 s on 16 vCPUs (AMD EPYC).", "r²SCAN single point with electric field gradients (14 atoms, 539 k-points): 30 s on 4 vCPUs (AMD EPYC).", "r²SCAN single point (14 atoms, 539 k-points): 43 s on 4 vCPUs (AMD EPYC).", "Together these used 7.5 vCPU-minutes."]}}